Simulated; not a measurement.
{"formula": "La2Rh3Al5", "space_group": "Ibam", "property": "optical response and colour of a metal", "method": {"name": "r²SCAN", "program": "dft", "known_error": "In our tests on 21 metals, its reflectance near 633 nm missed the measured one by 4 percentage points in the median, but by 19 to 28 in copper, TiN and AuAl₂, and in an earlier test by 38 in VN."}, "notes": ["The spectrum is that of independent particles, without local fields or spin–orbit coupling. The free electrons' damping isn't calculated, but taken as 0.1 eV. The transitions between bands are smeared by 0.1 eV, and their lifetimes, which would smooth peaks and dips, are left out.", "A reflectance is a flat surface's at normal incidence, and the colour is that of its mirror reflection in daylight. They and ε are means over polarisations. The film is free-standing and has that mean ε, and the sunlight is AM1.5G. The sphere is far smaller than the wavelength, and a value for a range is a mean over photon energy.", "r²SCAN misplaces the f levels of La, so the transitions from or to them are unreliable.", "The lowest plasmon is taken as the first energy at which ε₁ rises through zero with an ε₂ under 2, or under 5 if that zero is sharp. The strongest peak of energy loss can lie far higher. Over 8 eV ε₁ often grazes zero, so the plasmon can be many eV wide, and another zero could have counted. Its energy hasn't been tested against measurement."], "values": {"unscreened_plasma_energy_of_free_electrons_eV": 2.42, "least_unscreened_plasma_energy_over_polarisations_eV": 2.07, "polarisation_of_plasmon_and_onset": "along c", "lowest_plasmon_eV": 14.41, "interband_onset_eV": null, "reflectance_percent": {"450 nm": 46, "550 nm": 46, "633 nm": 51, "650 nm": 52}, "permittivity_at_633_nm": {"ε1": -1.3, "ε2": 16}, "interband_ε2": {"0.5 eV": 60, "0.75 eV": 44, "1 eV": 37, "1.25 eV": 28, "1.5 eV": 23, "2 eV": 15, "3 eV": 13, "5 eV": 8.7}, "plasmonic_quality_−ε1/ε2_at_633_nm": 0.08, "colour_CIELAB": {"L*": 74, "a*": 4, "b*": 1, "C*": 4}, "sunlight_absorbed_by_an_opaque_piece_percent": 45, "daylight_through_a_10_nm_film_percent": 32, "width_of_hyperbolic_range_eV": 0.0, "absorption_of_a_small_sphere_in_water_um2_per_um3": {"400 to 700 nm": 17, "700 to 1350 nm": 6.0}, "mean_interband_ε2_from_800_to_2500_nm": 37}, "structure": {"cell": {"a": 10.36, "b": 12.795, "c": 5.774}, "sites": [["La", "8j", 0.2225, 0.3585, 0], ["Rh", "4a", 0, 0, 0.25], ["Rh", "8j", 0.0977, 0.6437, 0], ["Al", "4b", 0.5, 0, 0.25], ["Al", "8g", 0, 0.2082, 0.25], ["Al", "8j", 0.1642, 0.0872, 0]], "relaxed_in": "r²SCAN", "starting_structure": "a calculated one from the Alexandria database"}, "ground_state": {"method": "r²SCAN", "program": "dft", "energy_above_hull_meV_per_atom": 59, "magnetic_order": "none"}, "notes_on_the_results": {"notes": ["The free electrons' plasma energy is 2.42 eV (2.1 along a, 2.5 along b and 2.6 along c). The plasmon is given for light polarised along c, where the crystal conducts best. That polarisation's ε₁ first rises through zero at 0.76 eV, but with an ε₂ of 40 that is too damped to count as a plasmon. The lowest zero that is sharp, or has little loss, is the plasmon at 14.41 eV.", "For light polarised along c, the ε₂ of the transitions between bands is already over 1 at 0.3 eV, the lowest energy that is looked at, so no onset is given. A clear window, in which it stays under 1 just above the plasmon, is looked for only where the plasmon lies under 5 eV.", "At 633 nm, by axis, ε is 1.4 + 15i along a, 0.40 + 14i along b and −5.8 + 18i along c. Depending on the polarisation, it reflects 47% along a, 47% along b and 59% along c, a contrast of 12 points.", "The absorption of a small sphere of it in water has no strong, clear peak between 0.5 and 5 eV, but rises to 52 μm² per μm³ by 5 eV. The sphere's plasmon needs ε₁ near −3.5 and a small ε₂.", "From 3.94 eV to 5.14 eV, ε₁ is negative for one polarisation and positive for another, and that is the widest of several such stretches. But to count as hyperbolic it has to be larger in size than ε₂ in both, and no such range is 0.05 eV wide. Within that stretch it comes nearest at 4.12 eV, where ε is 0.91 + 8.0i along a, −1.1 + 9.8i along b and 0.12 + 9.4i along c."]}, "run_times": {"this_property": ["r²SCAN single point with independent-particle optics (20 atoms, 192 k-points, 96-point k-mesh for the optics, 279 bands, k·p interpolation between the k-points): 98 s on 16 vCPUs (AMD EPYC)."]}}